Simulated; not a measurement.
{"material": "amorphous Hf₇₉Y₂₁ oxynitride with 8% N", "nominal_atomic_percent": {"Hf": 27.99, "N": 5.17, "O": 59.4, "Y": 7.44}, "how_its_cells_were_made": "The learned potential PET-MAD-S 1.6 cooled 6 melts of about 97 atoms (starting temperature 4100 to 4500 K) at 97 to 270 K/ps, with its pressure corrected to DFT's, to 45% of their starting temperature, and then to 300 K in a few ps. VASP, in r²SCAN+rVV10 without spin, then relaxed each glass's atoms and volume at 0 K. Springs kept the hot anions from pairing. So fast a quench leaves more disorder than a real glass has, and the composition may really crystallise or unmix.", "cell": "Number 2 of 6. One cell's values scatter about the glass's.", "atoms_in_the_cell": {"Hf": 27, "N": 5, "O": 57, "Y": 7}, "structure": {"method": "A learned potential's quench, last relaxed in r²SCAN+rVV10 by our DFT code.", "cubic_cell_side_angstrom": 10.697, "positions_angstrom": {"Hf": [[9.76, 8.99, 5.9], [8.24, 9.32, 9.53], [2.17, 6.46, 0.96], [10.22, 4.91, 2.51], [5.11, 5.08, 1.72], [5.63, 3.7, 8.39], [7.49, 5.84, 4.24], [4.48, 8.06, 2.79], [2.32, 10.3, 0.98], [10.59, 5.26, 9.28], [4.47, 1.43, 2.58], [4.47, 2.58, 5.47], [3.05, 5.86, 8.7], [2.38, 3.73, 3.33], [7.69, 2.68, 3.48], [7.51, 6.66, 7.67], [7.63, 6.77, 0.83], [7.34, 10.23, 1.92], [4.37, 9.05, 7.34], [8.24, 3.48, 10.56], [6.5, 8.76, 5.2], [1.33, 8.63, 8.66], [10.27, 1.44, 1.85], [7.49, 0.75, 6.7], [10.17, 8.38, 2.46], [2.99, 0.92, 8.18], [5.69, 0.81, 10.11]], "N": [[5.81, 7.13, 1.59], [1.27, 6.82, 9.75], [2.95, 1.86, 4.12], [8.64, 8.77, 1.15], [3.91, 3.3, 1.93]], "O": [[2.45, 9.73, 7.19], [10.23, 9.63, 9.3], [6.13, 9.43, 3.27], [4.62, 10.4, 8.8], [9.72, 3.37, 9.16], [8.38, 8.64, 7.61], [9.42, 5.33, 0.25], [0.38, 10.44, 5.32], [9.34, 1.33, 7.31], [3.5, 10.18, 2.8], [7.52, 7.38, 9.6], [3.84, 4.34, 4.55], [6.31, 1.31, 1.57], [7.47, 4.65, 8.67], [0.02, 3.94, 6.36], [8.71, 6.48, 2.65], [5.04, 5.66, 8.31], [1.34, 4.47, 1.43], [9.52, 5.89, 7.66], [5.93, 10.17, 6.47], [8.63, 0.79, 2.89], [5.72, 6.95, 4.25], [8.12, 7.42, 5.44], [6.53, 9.85, 0.12], [0.38, 2.65, 3.26], [7.34, 0.26, 8.72], [3.88, 0.84, 0.63], [2.0, 10.36, 9.66], [5.83, 7.63, 6.9], [4.11, 8.7, 5.15], [1.68, 4.31, 9.1], [8.39, 2.17, 5.25], [4.13, 3.8, 7.0], [6.43, 4.38, 3.22], [8.97, 3.28, 1.84], [6.59, 2.58, 9.86], [6.95, 5.18, 6.14], [2.54, 6.1, 6.76], [10.45, 7.91, 4.38], [1.29, 1.66, 7.62], [2.9, 8.36, 1.15], [8.13, 10.07, 5.24], [0.95, 5.18, 3.91], [6.8, 4.84, 0.62], [3.49, 6.24, 2.62], [3.67, 5.3, 0.03], [8.91, 4.4, 4.16], [0.52, 10.14, 2.07], [3.82, 0.92, 6.39], [9.06, 1.41, 0.18], [3.39, 7.87, 8.67], [0.38, 8.0, 7.04], [6.38, 2.46, 6.95], [5.85, 1.88, 4.11], [4.13, 2.35, 9.2], [0.42, 6.86, 1.83], [1.16, 1.54, 0.56]], "Y": [[0.1, 1.93, 5.62], [2.57, 10.37, 4.93], [2.67, 3.14, 0.07], [10.5, 1.19, 9.17], [4.56, 5.86, 5.94], [8.66, 3.74, 6.97], [0.56, 5.98, 5.89]]}}, "density": {"method": "The volume that VASP's r²SCAN+rVV10 gave after the learned potential's quench.", "known_error": "It was 4% from the measured density (root mean square) in 45 oxide glasses and dense films.", "g_per_cm3": 8.72}, "thermal_conductivity": {"method": "Calculated by the harmonic theory of Allen and Feldman, in r²SCAN+rVV10 without spin, by our plane-wave PAW DFT code. That relaxed the cell's atoms again at its volume, to 0.003 eV/Å, and found its force constants by perturbation theory, at 500 eV and Γ. They were interpolated to 4×4×4 wavevectors, with the long-ranged forces of the Born charges. A mode's diffusivity sums its couplings to the others by the heat flux, and we gave that sum's delta function a Gaussian's standard deviation of 1.1 meV, which is four spacings of the lower half of the modes. The modes have Bose–Einstein statistics, and the structure is frozen at every temperature. Anharmonicity, the long free paths of sound waves, any electrons' heat and a film's interfaces are left out.", "known_error": "It usually reads low, and it failed its check on films. For about 55 bulk oxide glasses at room temperature, it gave a median 0.8 of the measured value, and 0.65 to 1.1 for eight in ten. About a quarter of those were measured as diffusivities, which we multiplied by our own heat capacities. For 19 oxide and nitride films the median was 0.8 too, but that range was 0.5 to 1.6, and it predicted the changes between one laboratory's films no better than assuming none. In–Zn and In–Ga–Zn oxides read 0.45 to 0.75, and no oxide of Hf or Zr could be checked. Other temperatures are nearly unchecked, and the cold values can be much lower still, as Si₃N₄'s was at 100 K.", "at_300_k_w_per_m_k": 0.839, "along_x_y_and_z_at_300_k_w_per_m_k": [0.854, 0.836, 0.826], "by_temperature_w_per_m_k": {"100 K": 0.421, "150 K": 0.578, "200 K": 0.696, "250 K": 0.78, "300 K": 0.839, "400 K": 0.912, "500 K": 0.952, "600 K": 0.976}}, "dielectric_response": {"method": "Perturbation theory in r²SCAN+rVV10 by our DFT code, on a shifted 2×2×2 mesh, with the ions' part from the harmonic modes at Γ. One soft mode can dominate that part in a cell.", "known_error": "These weren't themselves checked against measurements. In 356 oxide cells both constants were a median 2% above those of a method in VASP, whose static constant erred by about 25% against measured oxides. That one was 1.6 to 1.8 times too high for five of nine films with much La or Zr, and only 0.4 to 0.6 of the four highest measured constants, those of Nb₂O₅, SrTa₂O₆, LaLuO₃ and a bismuth borate.", "electronic_dielectric_constant": 4.53, "static_dielectric_constant": 19.2, "mean_born_charges_e": {"Hf": 4.89, "N": -3.1, "O": -2.52, "Y": 3.87}}, "notes_on_the_results": {"remarks": ["1 of the 6 melts showed Bragg peaks at first, and ended amorphous only when cooled again, faster."]}, "run_times": ["r²SCAN+rVV10 relaxation, perturbation theory with a field and Allen–Feldman sums in our DFT code (96 atoms): 783 s on 16 vCPUs (AMD EPYC)."]}